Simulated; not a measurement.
{"formula": "BaMnGe2Cl8", "space_group": "P-1", "property": "refractive index and optical absorption", "method": {"name": "r²SCAN+U+rVV10 by independent particles, moved to HSE06's gap, without excitons, local fields, phonons or spin–orbit coupling", "program": "dft", "known_error": "We have no test on magnets, and in our tests on 54 other crystals with direct gaps over 1.2 eV, it missed the refractive index measured below the gap by 3% on average."}, "notes": ["In a magnet one shift for all transitions is crude, and those within an ion's own shell, which colour many such crystals, are missing. Local fields would lower the index and the absorption most for light polarised perpendicular to its layers. In our tests on four layered semiconductors, that index less the one within the layers was 0.2 to 0.6 too high, so a large birefringence may be half the real one, and a small one many times too small or of the wrong sign.", "The onsets share the error of HSE06's gap. We have no test on such magnets, and in our tests on 44 magnetic insulators of 3d metals HSE06 missed the measured gap by 0.7 eV on average.", "Coordinates of k are in the reciprocal axes of the conventional cell.", "The remaining notes are on the crystal's structure and ground state.", "In our tests on five chlorides and bromides, the gap in r²SCAN with a U was up to 1.5 eV too narrow.", "r²SCAN+U+rVV10 can choose the wrong magnetic order, or give one to a crystal that really has none."], "caution": "The crystal's structure or ground state is in some doubt; see the notes after the results.", "structure": {"cell": {"a": 5.705, "b": 7.313, "c": 8.251, "alpha": 81.71, "beta": 84.59, "gamma": 72.38}, "sites": [["Ba", "1a", 0, 0, 0], ["Mn", "1b", 0, 0, 0.5], ["Ge", "2i", 0.4012, 0.3475, 0.6736], ["Cl", "2i", 0.0023, 0.2903, 0.6682], ["Cl", "2i", 0.2078, 0.7518, 0.7165], ["Cl", "2i", 0.3743, 0.9975, 0.3184], ["Cl", "2i", 0.3875, 0.2935, 0.9567]], "relaxed_in": "r²SCAN+U+rVV10 (U = 1.7 eV on Mn)", "starting_structure": "a calculated one from the Alexandria database"}, "values": {"refractive_index_at_long_wavelengths": 1.92, "electronic_permittivity": 3.69, "refractive_index_at_589_nm": 1.97, "refractive_index_at_589_nm_by_polarisation": {"at 7° from c": 1.94, "at 31° from a": 1.97, "at 45° from b": 2.01}, "birefringence_at_long_wavelengths": 0.056, "birefringence_at_589_nm": 0.068, "abbe_number": 23, "onset_of_direct_absorption_at_1_per_μm_eV": 4.1, "onset_above_band_gap_eV": 0.26, "onset_of_direct_absorption_at_10_per_μm_eV": 4.43, "direct_absorption_at_589_nm_per_μm": 0, "efficiency_of_an_ideal_solar_cell_0.5_μm_thick_by_direct_absorption_percent": 0.0}, "ground_state": {"method": "r²SCAN+U+rVV10", "program": "dft", "energy_above_hull_meV_per_atom": 58, "magnetic_order": "ferromagnetic", "kind_of_order_is_decided_in_this_method": false}, "notes_on_the_results": {"notes": ["Every transition is moved up by 0.69 eV, which makes the least direct gap 3.94 eV, as in HSE06. The band gap in HSE06 is 3.84 eV, and without a phonon or the flip of a spin nothing is absorbed between the two.", "The transition across r²SCAN+U+rVV10's least direct gap, at the zone-boundary point k = (0.5, 0, 0), is forbidden or nearly so: its Kane energy 2|p|²/m is under 0.01 eV. The first transition at that point whose mean Kane energy is 1 eV or more lies 0.51 eV higher.", "Some polarisation reaches 1 per μm at 4.03 eV, and at 4.51 eV all of them do, a spread of 0.48 eV. The first polarisation lies at 35° from b and the last at 44° from c, 81° apart.", "Up to 11 eV, the mean ε₂, smoothed by 0.1 eV, has peaks of 3.8 at 6.0 eV and 3.9 at 7.5 eV.", "The remaining notes are on the crystal's structure and ground state.", "The magnetic order is undecided, since the lowest states are too close to rank with confidence.", "The gap depends on the order: in r²SCAN+U+rVV10 and on the same k-points, another state, with opposed spins and no net moment, has a gap that is 0.05 eV wider."]}, "run_times": {"this_property": ["HSE06 single point with band energies (12 atoms, 18 k-points, bands at 9 k-points, spin-polarised): 40 s on 16 vCPUs (Intel Xeon).", "r²SCAN+U+rVV10 single point with independent-particle optics (12 atoms, 144 k-points, 126 bands, k·p interpolation between the k-points, spin-polarised): 86 s on 16 vCPUs (Intel Xeon).", "r²SCAN+U+rVV10 single point with independent-particle optics (12 atoms, 144 k-points, 1 k-point for the optics, 36 empty bands, spin-polarised): 1.8 min on 16 vCPUs (Intel Xeon).", "Together these used 62 vCPU-minutes."]}}